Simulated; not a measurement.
{"formula": "LaIrAs", "space_group": "P6_3/mmc", "property": "optical response and colour of a metal", "method": {"name": "r²SCAN", "program": "dft", "known_error": "In our tests on 21 metals, its reflectance near 633 nm missed the measured one by 4 percentage points in the median, but by 19 to 28 in copper, TiN and AuAl₂, and in an earlier test by 38 in VN."}, "notes": ["The spectrum is that of independent particles, without local fields or spin–orbit coupling. The free electrons' damping isn't calculated, but taken as 0.1 eV. The transitions between bands are smeared by 0.1 eV, and their lifetimes, which would smooth peaks and dips, are left out.", "A reflectance is a flat surface's at normal incidence, and the colour is that of its mirror reflection in daylight. They and ε are means over polarisations. The film is free-standing and has that mean ε, and the sunlight is AM1.5G. The sphere is far smaller than the wavelength, and a value for a range is a mean over photon energy. The dip is the lowest clear local minimum from 390 to 750 nm, and its place is only rough.", "r²SCAN misplaces the f levels of La, so the transitions from or to them are unreliable.", "The lowest plasmon is taken as the first energy at which ε₁ rises through zero with an ε₂ under 2, or under 5 if that zero is sharp. The strongest peak of energy loss can lie far higher. Over 8 eV ε₁ often grazes zero, so the plasmon can be many eV wide, and another zero could have counted. Its energy hasn't been tested against measurement."], "caution": "The crystal's structure or ground state is in some doubt; see the notes after the results.", "values": {"unscreened_plasma_energy_of_free_electrons_eV": 4.39, "least_unscreened_plasma_energy_over_polarisations_eV": 2.97, "polarisation_of_plasmon_and_onset": "across c", "lowest_plasmon_eV": 13.98, "interband_onset_eV": null, "reflectance_percent": {"450 nm": 44, "550 nm": 41, "633 nm": 42, "650 nm": 44}, "permittivity_at_633_nm": {"ε1": 1.5, "ε2": 10}, "dip_in_reflectance": {"wavelength_nm": 490, "reflectance_percent": 38}, "interband_ε2": {"0.5 eV": 37, "0.75 eV": 38, "1 eV": 28, "1.25 eV": 13, "1.5 eV": 11, "2 eV": 10, "3 eV": 12, "5 eV": 8.5}, "colour_CIELAB": {"L*": 70, "a*": 3, "b*": -3, "C*": 4}, "sunlight_absorbed_by_an_opaque_piece_percent": 48, "daylight_through_a_10_nm_film_percent": 39, "width_of_hyperbolic_range_eV": 0.0, "absorption_of_a_small_sphere_in_water_um2_per_um3": {"400 to 700 nm": 18, "700 to 1350 nm": 7.9}, "mean_interband_ε2_from_800_to_2500_nm": 25}, "structure": {"cell": {"a": 4.258, "c": 8.483}, "sites": [["La", "2a", 0, 0, 0], ["Ir", "2c", "1/3", "2/3", 0.25], ["As", "2d", "1/3", "2/3", 0.75]], "relaxed_in": "r²SCAN", "starting_structure": "a calculated one from the Alexandria database"}, "ground_state": {"method": "r²SCAN", "program": "dft", "energy_above_hull_meV_per_atom": 92, "magnetic_order": "none"}, "notes_on_the_results": {"notes": ["The free electrons' plasma energy is 4.39 eV (4.9 across c and 3.0 along c). The plasmon is given for light polarised across c, where the crystal conducts best. That polarisation's ε₁ first rises through zero at 2.04 eV, but with an ε₂ of 11 that is too damped to count as a plasmon. The lowest zero that is sharp, or has little loss, is the plasmon at 13.98 eV.", "Up to 8 eV, the mean ε₂ of the transitions between bands has local peaks of 14 at 2.8 eV and 8.3 at 5.1 eV. For light polarised across c, the ε₂ of the transitions between bands is already over 1 at 0.3 eV, the lowest energy that is looked at, so no onset is given. A clear window, in which it stays under 1 just above the plasmon, is looked for only where the plasmon lies under 5 eV.", "At 633 nm, by axis, ε is −0.92 + 11i across c and 6.3 + 10i along c. Depending on the polarisation, it reflects 45% across c and 36% along c, a contrast of 9 points.", "Between 0.5 and 5 eV, a small sphere of it in water absorbs with its most prominent peak at 4.20 eV, where its cross-section for each volume is 44 μm² per μm³ and ε is 1.1 + 7.0i for the polarisation that absorbs most. The sphere's plasmon needs ε₁ near −3.5 and a small ε₂.", "From 1.10 eV to 2.04 eV, ε₁ is negative for one polarisation and positive for another, and that is the widest of several such stretches. But to count as hyperbolic it has to be larger in size than ε₂ in both, and no such range is 0.05 eV wide. Within that stretch it comes nearest at 1.45 eV, where ε is −8.1 + 12i across c and 6.5 + 9.6i along c.", "The remaining notes are on the crystal's structure and ground state.", "Another structure of this formula, one from the Materials Project in space group I4_1md, lies 36 meV per atom below the crystal."]}, "run_times": {"this_property": ["r²SCAN single point with independent-particle optics (6 atoms, 500 k-points, 117 bands, k·p interpolation between the k-points): 61 s on 4 vCPUs (Intel Xeon)."]}}